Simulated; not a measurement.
{"material": "amorphous Y₀.₆Ti₀.₄O₁.₇ on 4H-SiC", "family": "amorphous insulators on GaN and silicon carbide", "design": {"channel": "4H-SiC", "host": "Y", "guest": "Ti", "share": 0.4, "nitrogen": 0}, "what": "one periodic stack of amorphous Y₀.₆Ti₀.₄O₁.₇ and 4H-SiC(0001), with two interfaces", "formula": "Ti13Y20C120H24O68Si120", "method": "Quenched from the melt with the learned potential PET-MAD, and partly relaxed in r²SCAN with the channel's inner planes held. The barriers use this stack's line-up, HSE06 edges for the channel, and dielectric-dependent PBE0 edges for the vibrating glass. The channel is two mirrored halves, whose backs are capped with hydrogen and face each other across a gap.", "check_against_measurements": {"summary": "Barriers for holes were compared with 18 photoemission values from three groups, mostly of simple oxides on GaN. A change of insulator within one group's values was 0.63 eV off, against 1.03 eV for predicting no change, but among the metal oxides alone it was hardly better than predicting no change. Barriers for electrons failed the same check (1.6 eV off, no better than no change), and oxynitrides, the interface's own dipole and the other properties are unchecked.", "properties": {"barrier for holes": {"bar": "missed, with an error in a change of 0.63 eV, where 0.5 was allowed and predicting no change gives 1.03", "least_change_taken_as_resolved": "0.65 eV"}}, "failed": {"barrier for electrons": "an error in a change of 1.63 eV, against a bar of 0.50 and 1.60 for predicting no change"}}, "known_limit": "Against 12 measured cases on GaN and SiC, ten of this method's conduction edges were within about 0.8 eV, as often high as low. MgO's was about 3 eV too low, and that of an oxide of Al and Ti 1.5 eV too high. So a change in the barrier for electrons between insulators was no better than predicting none.", "caveats": ["By our own rule, a cell is partly crystallised if its cations' strongest Bragg peak is over half a perfect crystal's. Glassy ones have 0.15 to 0.4 of it, and some lie between.", "The hybrid's gaps of these glasses can miss those of real films by about 2 eV either way. Silica's is 9.9 eV against a measured 8.9 (Afanas'ev and Stesmans, 2000), and MgO's barriers on GaN are 2.3 eV for holes and 0.1 for electrons, against a measured 1.2 and 2.8 (Supardan and colleagues, 2019)."], "quench_ps": 13.8, "partly_crystallised": false, "strongest_bragg_peak_of_the_cations": 0.236, "barriers_ev": {"electrons": 0.241, "holes": 2.093}, "r2scan_gap_at_one_k_point_ev": 1.895, "largest_force_left_ev_angstrom": 0.127, "structure_from_learned_potential": {"lattice_angstrom": [[9.228, 5.328, 0.0], [-9.228, 5.328, 0.0], [0.0, 0.0, 44.296]], "sites_fractional": [["Si", 0.9908, 0.5014, 0.6197], ["Si", 0.1575, 0.8291, 0.6195], ["Si", 0.0014, 0.0076, 0.6185], ["Si", 0.1658, 0.3358, 0.6195], ["Si", 0.3271, 0.6654, 0.6211], ["Si", 0.3306, 0.169, 0.6202], ["Si", 0.4984, 0.5013, 0.6204], ["Si", 0.6667, 0.8351, 0.6205], ["Si", 0.4979, 0.0003, 0.6099], ["Si", 0.6601, 0.3328, 0.6196], ["Si", 0.8253, 0.6613, 0.6181], ["Si", 0.834, 0.1691, 0.6193], ["C", 0.1624, 0.6655, 0.6054], ["C", 0.3293, 0.9998, 0.6053], ["C", 0.1676, 0.1706, 0.6043], ["C", 0.3317, 0.5023, 0.6055], ["C", 0.4974, 0.8318, 0.6056], ["C", 0.4956, 0.3333, 0.6051], ["C", 0.6627, 0.6685, 0.6047], ["C", 0.8307, 0.0013, 0.6049], ["C", 0.6658, 0.1677, 0.6047], ["C", 0.8266, 0.4972, 0.6037], ["C", 0.9946, 0.8339, 0.6049], ["C", 0.9984, 0.3361, 0.6052], ["Si", 0.1654, 0.6655, 0.5625], ["Si", 0.3318, 0.0001, 0.5614], ["Si", 0.1673, 0.1681, 0.562], ["Si", 0.3327, 0.5001, 0.5626], ["Si", 0.4996, 0.8318, 0.5615], ["Si", 0.499, 0.334, 0.5624], ["Si", 0.6661, 0.6671, 0.5622], ["Si", 0.8331, 0.9999, 0.5622], ["Si", 0.6676, 0.1679, 0.5612], ["Si", 0.8322, 0.4997, 0.5618], ["Si", 0.9986, 0.833, 0.5622], ["Si", 0.0002, 0.3341, 0.5624], ["C", 0.1667, 0.5, 0.5477], ["C", 0.3333, 0.8333, 0.5477], ["C", 0.1667, 1.0, 0.5477], ["C", 0.3333, 0.3333, 0.5477], ["C", 0.5, 0.6667, 0.5477], ["C", 0.5, 0.1667, 0.5477], ["C", 0.6667, 0.5, 0.5477], ["C", 0.8333, 0.8333, 0.5477], ["C", 0.6667, 1.0, 0.5477], ["C", 0.8333, 0.3333, 0.5477], ["C", 0.0, 0.6667, 0.5477], ["C", 0.0, 0.1667, 0.5477], ["Si", 0.1667, 0.5, 0.505], ["Si", 0.3333, 0.8333, 0.505], ["Si", 0.1667, 1.0, 0.505], ["Si", 0.3333, 0.3333, 0.505], ["Si", 0.5, 0.6667, 0.505], ["Si", 0.5, 0.1667, 0.505], ["Si", 0.6667, 0.5, 0.505], ["Si", 0.8333, 0.8333, 0.505], ["Si", 0.6667, 1.0, 0.505], ["Si", 0.8333, 0.3333, 0.505], ["Si", 0.0, 0.6667, 0.505], ["Si", 0.0, 0.1667, 0.505], ["C", 0.1667, 0.6667, 0.4907], ["C", 0.3333, 0.0, 0.4907], ["C", 0.1667, 0.1667, 0.4907], ["C", 0.3333, 0.5, 0.4907], ["C", 0.5, 0.8333, 0.4907], ["C", 0.5, 0.3333, 0.4907], ["C", 0.6667, 0.6667, 0.4907], ["C", 0.8333, 0.0, 0.4907], ["C", 0.6667, 0.1667, 0.4907], ["C", 0.8333, 0.5, 0.4907], ["C", 0.0, 0.8333, 0.4907], ["C", 0.0, 0.3333, 0.4907], ["Si", 0.1667, 0.6667, 0.4481], ["Si", 0.3333, 0.0, 0.4481], ["Si", 0.1667, 0.1667, 0.4481], ["Si", 0.3333, 0.5, 0.4481], ["Si", 0.5, 0.8333, 0.4481], ["Si", 0.5, 0.3333, 0.4481], ["Si", 0.6667, 0.6667, 0.4481], ["Si", 0.8333, 0.0, 0.4481], ["Si", 0.6667, 0.1667, 0.4481], ["Si", 0.8333, 0.5, 0.4481], ["Si", 0.0, 0.8333, 0.4481], ["Si", 0.0, 0.3333, 0.4481], ["C", 1.0, 0.5, 0.434], ["C", 0.1667, 0.8333, 0.434], ["C", 0.0, 0.0, 0.434], ["C", 0.1667, 0.3333, 0.434], ["C", 0.3333, 0.6667, 0.434], ["C", 0.3333, 0.1667, 0.434], ["C", 0.5, 0.5, 0.434], ["C", 0.6667, 0.8333, 0.434], ["C", 0.5, 1.0, 0.434], ["C", 0.6667, 0.3333, 0.434], ["C", 0.8333, 0.6667, 0.434], ["C", 0.8333, 0.1667, 0.434], ["Si", 1.0, 0.5, 0.3913], ["Si", 0.1667, 0.8333, 0.3913], ["Si", 0.0, 0.0, 0.3913], ["Si", 0.1667, 0.3333, 0.3913], ["Si", 0.3333, 0.6667, 0.3913], ["Si", 0.3333, 0.1667, 0.3913], ["Si", 0.5, 0.5, 0.3913], ["Si", 0.6667, 0.8333, 0.3913], ["Si", 0.5, 1.0, 0.3913], ["Si", 0.6667, 0.3333, 0.3913], ["Si", 0.8333, 0.6667, 0.3913], ["Si", 0.8333, 0.1667, 0.3913], ["C", 0.1667, 0.6667, 0.3771], ["C", 0.3333, 0.0, 0.3771], ["C", 0.1667, 0.1667, 0.3771], ["C", 0.3333, 0.5, 0.3771], ["C", 0.5, 0.8333, 0.3771], ["C", 0.5, 0.3333, 0.3771], ["C", 0.6667, 0.6667, 0.3771], ["C", 0.8333, 0.0, 0.3771], ["C", 0.6667, 0.1667, 0.3771], ["C", 0.8333, 0.5, 0.3771], ["C", 0.0, 0.8333, 0.3771], ["C", 0.0, 0.3333, 0.3771], ["H", 0.1667, 0.6667, 0.3529], ["H", 0.3333, 0.0, 0.3529], ["H", 0.1667, 0.1667, 0.3529], ["H", 0.3333, 0.5, 0.3529], ["H", 0.5, 0.8333, 0.3529], ["H", 0.5, 0.3333, 0.3529], ["H", 0.6667, 0.6667, 0.3529], ["H", 0.8333, 0.0, 0.3529], ["H", 0.6667, 0.1667, 0.3529], ["H", 0.8333, 0.5, 0.3529], ["H", 0.0, 0.8333, 0.3529], ["H", 0.0, 0.3333, 0.3529], ["Si", 0.9967, 0.499, 0.9992], ["Si", 0.1613, 0.8282, 0.995], ["Si", 0.002, 0.0009, 1.0], ["Si", 0.1676, 0.3303, 0.0027], ["Si", 0.3386, 0.6691, 0.9992], ["Si", 0.3356, 0.162, 0.9996], ["Si", 0.4999, 0.499, 0.0008], ["Si", 0.6701, 0.8344, 0.0012], ["Si", 0.4987, 0.9977, 0.0014], ["Si", 0.6682, 0.3336, 0.0003], ["Si", 0.8292, 0.6619, 0.0006], ["Si", 0.8327, 0.1665, 0.9981], ["C", 0.1671, 0.6659, 0.012], ["C", 0.3288, 0.9936, 0.0134], ["C", 0.1699, 0.1639, 0.0148], ["C", 0.3341, 0.501, 0.0147], ["C", 0.502, 0.8331, 0.0147], ["C", 0.4998, 0.3309, 0.0139], ["C", 0.6658, 0.6656, 0.015], ["C", 0.8361, 0.003, 0.0141], ["C", 0.667, 0.166, 0.0138], ["C", 0.8333, 0.4988, 0.0149], ["C", 0.9988, 0.8309, 0.0129], ["C", 0.9984, 0.3326, 0.0136], ["Si", 0.1667, 0.6671, 0.0557], ["Si", 0.3314, 0.9981, 0.0563], ["Si", 0.1674, 0.1657, 0.0571], ["Si", 0.3337, 0.5008, 0.0571], ["Si", 0.5, 0.833, 0.0571], ["Si", 0.4998, 0.3326, 0.0567], ["Si", 0.6667, 0.6665, 0.0571], ["Si", 0.8341, 0.0011, 0.0567], ["Si", 0.6671, 0.1667, 0.0566], ["Si", 0.8336, 0.4999, 0.0571], ["Si", 0.0005, 0.8329, 0.056], ["Si", 0.999, 0.3331, 0.0566], ["C", 0.1667, 0.5, 0.0709], ["C", 0.3333, 0.8333, 0.0709], ["C", 0.1667, 1.0, 0.0709], ["C", 0.3333, 0.3333, 0.0709], ["C", 0.5, 0.6667, 0.0709], ["C", 0.5, 0.1667, 0.0709], ["C", 0.6667, 0.5, 0.0709], ["C", 0.8333, 0.8333, 0.0709], ["C", 0.6667, 1.0, 0.0709], ["C", 0.8333, 0.3333, 0.0709], ["C", 0.0, 0.6667, 0.0709], ["C", 0.0, 0.1667, 0.0709], ["Si", 0.1667, 0.5, 0.1137], ["Si", 0.3333, 0.8333, 0.1137], ["Si", 0.1667, 1.0, 0.1137], ["Si", 0.3333, 0.3333, 0.1137], ["Si", 0.5, 0.6667, 0.1137], ["Si", 0.5, 0.1667, 0.1137], ["Si", 0.6667, 0.5, 0.1137], ["Si", 0.8333, 0.8333, 0.1137], ["Si", 0.6667, 1.0, 0.1137], ["Si", 0.8333, 0.3333, 0.1137], ["Si", 0.0, 0.6667, 0.1137], ["Si", 0.0, 0.1667, 0.1137], ["C", 0.1667, 0.6667, 0.1279], ["C", 0.3333, 0.0, 0.1279], ["C", 0.1667, 0.1667, 0.1279], ["C", 0.3333, 0.5, 0.1279], ["C", 0.5, 0.8333, 0.1279], ["C", 0.5, 0.3333, 0.1279], ["C", 0.6667, 0.6667, 0.1279], ["C", 0.8333, 0.0, 0.1279], ["C", 0.6667, 0.1667, 0.1279], ["C", 0.8333, 0.5, 0.1279], ["C", 0.0, 0.8333, 0.1279], ["C", 0.0, 0.3333, 0.1279], ["Si", 0.1667, 0.6667, 0.1705], ["Si", 0.3333, 0.0, 0.1705], ["Si", 0.1667, 0.1667, 0.1705], ["Si", 0.3333, 0.5, 0.1705], ["Si", 0.5, 0.8333, 0.1705], ["Si", 0.5, 0.3333, 0.1705], ["Si", 0.6667, 0.6667, 0.1705], ["Si", 0.8333, 0.0, 0.1705], ["Si", 0.6667, 0.1667, 0.1705], ["Si", 0.8333, 0.5, 0.1705], ["Si", 0.0, 0.8333, 0.1705], ["Si", 0.0, 0.3333, 0.1705], ["C", 1.0, 0.5, 0.1846], ["C", 0.1667, 0.8333, 0.1846], ["C", 0.0, 0.0, 0.1846], ["C", 0.1667, 0.3333, 0.1846], ["C", 0.3333, 0.6667, 0.1846], ["C", 0.3333, 0.1667, 0.1846], ["C", 0.5, 0.5, 0.1846], ["C", 0.6667, 0.8333, 0.1846], ["C", 0.5, 1.0, 0.1846], ["C", 0.6667, 0.3333, 0.1846], ["C", 0.8333, 0.6667, 0.1846], ["C", 0.8333, 0.1667, 0.1846], ["Si", 1.0, 0.5, 0.2274], ["Si", 0.1667, 0.8333, 0.2274], ["Si", 0.0, 0.0, 0.2274], ["Si", 0.1667, 0.3333, 0.2274], ["Si", 0.3333, 0.6667, 0.2274], ["Si", 0.3333, 0.1667, 0.2274], ["Si", 0.5, 0.5, 0.2274], ["Si", 0.6667, 0.8333, 0.2274], ["Si", 0.5, 1.0, 0.2274], ["Si", 0.6667, 0.3333, 0.2274], ["Si", 0.8333, 0.6667, 0.2274], ["Si", 0.8333, 0.1667, 0.2274], ["C", 0.1667, 0.6667, 0.2416], ["C", 0.3333, 0.0, 0.2416], ["C", 0.1667, 0.1667, 0.2416], ["C", 0.3333, 0.5, 0.2416], ["C", 0.5, 0.8333, 0.2416], ["C", 0.5, 0.3333, 0.2416], ["C", 0.6667, 0.6667, 0.2416], ["C", 0.8333, 0.0, 0.2416], ["C", 0.6667, 0.1667, 0.2416], ["C", 0.8333, 0.5, 0.2416], ["C", 0.0, 0.8333, 0.2416], ["C", 0.0, 0.3333, 0.2416], ["H", 0.1667, 0.6667, 0.2658], ["H", 0.3333, 0.0, 0.2658], ["H", 0.1667, 0.1667, 0.2658], ["H", 0.3333, 0.5, 0.2658], ["H", 0.5, 0.8333, 0.2658], ["H", 0.5, 0.3333, 0.2658], ["H", 0.6667, 0.6667, 0.2658], ["H", 0.8333, 0.0, 0.2658], ["H", 0.6667, 0.1667, 0.2658], ["H", 0.8333, 0.5, 0.2658], ["H", 0.0, 0.8333, 0.2658], ["H", 0.0, 0.3333, 0.2658], ["Y", 0.5413, 0.8574, 0.9303], ["O", 0.8019, 0.3074, 0.7149], ["O", 0.0298, 0.2777, 0.9122], ["Y", 0.8643, 0.651, 0.8603], ["O", 0.1192, 0.4814, 0.7892], ["Y", 0.0519, 0.4003, 0.865], ["Ti", 0.5121, 0.5101, 0.9236], ["O", 0.7257, 0.8614, 0.7802], ["O", 0.6817, 0.3456, 0.9634], ["O", 0.1077, 0.4709, 0.7269], ["O", 0.8324, 0.3692, 0.9068], ["O", 0.6143, 0.4271, 0.7365], ["O", 0.5047, 0.5088, 0.6569], ["Y", 0.7184, 0.0357, 0.6937], ["O", 0.1391, 0.5974, 0.9002], ["O", 0.4478, 0.1117, 0.843], ["Y", 0.2195, 0.0466, 0.8624], ["O", 0.8683, 0.6676, 0.8094], ["Ti", 0.1321, 0.7564, 0.9109], ["O", 0.1512, 0.8311, 0.6554], ["Ti", 0.8078, 0.4829, 0.936], ["O", 0.4798, 0.7629, 0.7334], ["O", 0.9692, 0.1588, 0.7167], ["O", 0.8119, 0.645, 0.6547], ["O", 0.9849, 0.4973, 0.9615], ["Ti", 0.4232, 0.3577, 0.7429], ["O", 0.9185, 0.6693, 0.9122], ["O", 0.6624, 0.4484, 0.8454], ["O", 0.3598, 0.1788, 0.7259], ["O", 0.0078, 0.0081, 0.9631], ["Y", 0.0101, 0.3672, 0.6851], ["Y", 0.7605, 0.4694, 0.6909], ["O", 0.4999, 0.4976, 0.9642], ["O", 0.8284, 0.1716, 0.9607], ["O", 0.5261, 0.0441, 0.7004], ["O", 0.9635, 0.1297, 0.7792], ["O", 0.6377, 0.4455, 0.9112], ["O", 0.4105, 0.4382, 0.7827], ["Y", 0.1841, 0.1834, 0.9317], ["Ti", 0.3929, 0.0655, 0.8037], ["O", 0.6025, 0.6963, 0.9128], ["Y", 0.6067, 0.2711, 0.8772], ["O", 0.6655, 0.8392, 0.6579], ["Ti", 0.427, 0.0673, 0.9319], ["Y", 0.1748, 0.4886, 0.9377], ["O", 0.9771, 0.9038, 0.76], ["O", 0.3241, 0.4182, 0.913], ["O", 0.7791, 0.9899, 0.9112], ["Y", 0.9444, 0.3065, 0.7566], ["O", 0.8404, 0.858, 0.8537], ["Y", 0.6438, 0.466, 0.7972], ["Ti", 0.0565, 0.8095, 0.7371], ["O", 0.4955, 0.9943, 0.9646], ["Y", 0.2463, 0.6633, 0.7509], ["O", 0.0092, 0.0289, 0.6549], ["Ti", 0.3, 0.5108, 0.8035], ["Ti", 0.8737, 0.9943, 0.7471], ["Y", 0.1895, 0.1933, 0.6914], ["Y", 0.9593, 0.9482, 0.8073], ["Ti", 0.5663, 0.8657, 0.7676], ["O", 0.1159, 0.8207, 0.8739], ["O", 0.8355, 0.1759, 0.6559], ["O", 0.3712, 0.1614, 0.9022], ["O", 0.602, 0.1114, 0.9136], ["O", 0.4634, 0.9732, 0.7785], ["O", 0.8501, 0.1757, 0.8686], ["O", 0.8229, 0.4116, 0.783], ["O", 0.9828, 0.537, 0.8414], ["O", 0.9717, 0.5018, 0.6563], ["Y", 0.3071, 0.9722, 0.6878], ["O", 0.0852, 0.7121, 0.7723], ["O", 0.8149, 0.646, 0.9637], ["O", 0.1643, 0.3355, 0.6568], ["O", 0.1023, 0.9635, 0.7074], ["O", 0.3413, 0.1515, 0.962], ["O", 0.0369, 0.008, 0.9009], ["O", 0.7115, 0.0562, 0.7481], ["O", 0.2593, 0.4697, 0.8417], ["Y", 0.85, 0.8346, 0.9331], ["O", 0.2255, 0.8169, 0.7237], ["O", 0.6523, 0.3221, 0.6555], ["O", 0.9089, 0.6771, 0.7156], ["O", 0.4905, 0.237, 0.7837], ["O", 0.1491, 0.8207, 0.9579], ["O", 0.1692, 0.3223, 0.9664], ["O", 0.3204, 0.1561, 0.657], ["O", 0.3377, 0.6735, 0.6578], ["O", 0.2005, 0.9995, 0.8117], ["Ti", 0.9736, 0.5707, 0.8004], ["O", 0.4081, 0.7013, 0.7919], ["Y", 0.4741, 0.6425, 0.6882], ["Y", 0.8994, 0.8366, 0.6818], ["Y", 0.5803, 0.1756, 0.7409], ["O", 0.6795, 0.8403, 0.9647], ["O", 0.0644, 0.1226, 0.8466], ["O", 0.766, 0.8705, 0.7144], ["Ti", 0.9116, 0.0347, 0.8731], ["Ti", 0.829, 0.1855, 0.9185], ["O", 0.3505, 0.4248, 0.7149], ["O", 0.3399, 0.8887, 0.9145], ["O", 0.3529, 0.675, 0.9619]]}, "structure_after_r2scan": {"lattice_angstrom": [[9.228, 5.328, 0.0], [-9.228, 5.328, 0.0], [0.0, 0.0, 44.296]], "sites_fractional": [["Si", 0.9925, 0.501, 0.6196], ["Si", 0.1587, 0.8294, 0.6197], ["Si", 0.0017, 0.0078, 0.6187], ["Si", 0.1678, 0.3353, 0.6194], ["Si", 0.3284, 0.6652, 0.6206], ["Si", 0.3322, 0.1684, 0.6198], ["Si", 0.4986, 0.5, 0.6197], ["Si", 0.6663, 0.8344, 0.6201], ["Si", 0.4991, 0.0001, 0.6105], ["Si", 0.6615, 0.3327, 0.6197], ["Si", 0.825, 0.66, 0.6183], ["Si", 0.8349, 0.1687, 0.6192], ["C", 0.1632, 0.6659, 0.6055], ["C", 0.33, 0.9988, 0.6053], ["C", 0.1683, 0.1697, 0.6043], ["C", 0.3324, 0.5018, 0.6052], ["C", 0.4977, 0.8317, 0.6051], ["C", 0.4969, 0.3328, 0.6049], ["C", 0.6633, 0.6678, 0.6047], ["C", 0.8313, 0.001, 0.605], ["C", 0.6666, 0.1676, 0.6046], ["C", 0.828, 0.4972, 0.6038], ["C", 0.9949, 0.8335, 0.6054], ["C", 0.9998, 0.3359, 0.6053], ["Si", 0.1654, 0.6656, 0.5626], ["Si", 0.3322, 0.9998, 0.5613], ["Si", 0.1674, 0.168, 0.562], ["Si", 0.3327, 0.4999, 0.5625], ["Si", 0.4997, 0.832, 0.5614], ["Si", 0.4993, 0.3338, 0.5624], ["Si", 0.6664, 0.6671, 0.5622], ["Si", 0.8332, 0.9997, 0.5623], ["Si", 0.6675, 0.1676, 0.5612], ["Si", 0.8322, 0.4996, 0.5619], ["Si", 0.9984, 0.8328, 0.5624], ["Si", 0.0005, 0.334, 0.5625], ["C", 0.1667, 0.5, 0.5477], ["C", 0.3333, 0.8333, 0.5477], ["C", 0.1667, 1.0, 0.5477], ["C", 0.3333, 0.3333, 0.5477], ["C", 0.5, 0.6667, 0.5477], ["C", 0.5, 0.1667, 0.5477], ["C", 0.6667, 0.5, 0.5477], ["C", 0.8333, 0.8333, 0.5477], ["C", 0.6667, 1.0, 0.5477], ["C", 0.8333, 0.3333, 0.5477], ["C", 0.0, 0.6667, 0.5477], ["C", 0.0, 0.1667, 0.5477], ["Si", 0.1667, 0.5, 0.505], ["Si", 0.3333, 0.8333, 0.505], ["Si", 0.1667, 1.0, 0.505], ["Si", 0.3333, 0.3333, 0.505], ["Si", 0.5, 0.6667, 0.505], ["Si", 0.5, 0.1667, 0.505], ["Si", 0.6667, 0.5, 0.505], ["Si", 0.8333, 0.8333, 0.505], ["Si", 0.6667, 1.0, 0.505], ["Si", 0.8333, 0.3333, 0.505], ["Si", 0.0, 0.6667, 0.505], ["Si", 0.0, 0.1667, 0.505], ["C", 0.1667, 0.6667, 0.4907], ["C", 0.3333, 0.0, 0.4907], ["C", 0.1667, 0.1667, 0.4907], ["C", 0.3333, 0.5, 0.4907], ["C", 0.5, 0.8333, 0.4907], ["C", 0.5, 0.3333, 0.4907], ["C", 0.6667, 0.6667, 0.4907], ["C", 0.8333, 0.0, 0.4907], ["C", 0.6667, 0.1667, 0.4907], ["C", 0.8333, 0.5, 0.4907], ["C", 0.0, 0.8333, 0.4907], ["C", 0.0, 0.3333, 0.4907], ["Si", 0.1667, 0.6667, 0.4481], ["Si", 0.3333, 0.0, 0.4481], ["Si", 0.1667, 0.1667, 0.4481], ["Si", 0.3333, 0.5, 0.4481], ["Si", 0.5, 0.8333, 0.4481], ["Si", 0.5, 0.3333, 0.4481], ["Si", 0.6667, 0.6667, 0.4481], ["Si", 0.8333, 0.0, 0.4481], ["Si", 0.6667, 0.1667, 0.4481], ["Si", 0.8333, 0.5, 0.4481], ["Si", 0.0, 0.8333, 0.4481], ["Si", 0.0, 0.3333, 0.4481], ["C", 1.0, 0.5, 0.434], ["C", 0.1667, 0.8333, 0.434], ["C", 0.0, 0.0, 0.434], ["C", 0.1667, 0.3333, 0.434], ["C", 0.3333, 0.6667, 0.434], ["C", 0.3333, 0.1667, 0.434], ["C", 0.5, 0.5, 0.434], ["C", 0.6667, 0.8333, 0.434], ["C", 0.5, 1.0, 0.434], ["C", 0.6667, 0.3333, 0.434], ["C", 0.8333, 0.6667, 0.434], ["C", 0.8333, 0.1667, 0.434], ["Si", 1.0, 0.5, 0.3913], ["Si", 0.1667, 0.8333, 0.3913], ["Si", 0.0, 0.0, 0.3913], ["Si", 0.1667, 0.3333, 0.3913], ["Si", 0.3333, 0.6667, 0.3913], ["Si", 0.3333, 0.1667, 0.3913], ["Si", 0.5, 0.5, 0.3913], ["Si", 0.6667, 0.8333, 0.3913], ["Si", 0.5, 1.0, 0.3913], ["Si", 0.6667, 0.3333, 0.3913], ["Si", 0.8333, 0.6667, 0.3913], ["Si", 0.8333, 0.1667, 0.3913], ["C", 0.1667, 0.6667, 0.3771], ["C", 0.3333, 0.0, 0.3771], ["C", 0.1667, 0.1667, 0.3771], ["C", 0.3333, 0.5, 0.3771], ["C", 0.5, 0.8333, 0.3771], ["C", 0.5, 0.3333, 0.3771], ["C", 0.6667, 0.6667, 0.3771], ["C", 0.8333, 0.0, 0.3771], ["C", 0.6667, 0.1667, 0.3771], ["C", 0.8333, 0.5, 0.3771], ["C", 0.0, 0.8333, 0.3771], ["C", 0.0, 0.3333, 0.3771], ["H", 0.1667, 0.6667, 0.3529], ["H", 0.3333, 0.0, 0.3529], ["H", 0.1667, 0.1667, 0.3529], ["H", 0.3333, 0.5, 0.3529], ["H", 0.5, 0.8333, 0.3529], ["H", 0.5, 0.3333, 0.3529], ["H", 0.6667, 0.6667, 0.3529], ["H", 0.8333, 0.0, 0.3529], ["H", 0.6667, 0.1667, 0.3529], ["H", 0.8333, 0.5, 0.3529], ["H", 0.0, 0.8333, 0.3529], ["H", 0.0, 0.3333, 0.3529], ["Si", 0.9982, 0.4994, 0.9994], ["Si", 0.1635, 0.8284, 0.9952], ["Si", 0.0035, 0.0012, 0.9998], ["Si", 0.1693, 0.3302, 0.0027], ["Si", 0.3408, 0.6704, 0.9994], ["Si", 0.3375, 0.1626, 0.9997], ["Si", 0.5011, 0.4993, 0.0006], ["Si", 0.6719, 0.835, 0.001], ["Si", 0.5008, 0.9987, 0.0013], ["Si", 0.6695, 0.3342, 0.0002], ["Si", 0.8307, 0.6624, 0.0004], ["Si", 0.8345, 0.1667, 0.9982], ["C", 0.1687, 0.6662, 0.012], ["C", 0.3308, 0.9942, 0.0133], ["C", 0.1712, 0.1641, 0.0147], ["C", 0.3356, 0.5013, 0.0145], ["C", 0.5041, 0.8343, 0.0146], ["C", 0.5014, 0.3318, 0.0138], ["C", 0.667, 0.6659, 0.0147], ["C", 0.8376, 0.0031, 0.014], ["C", 0.6686, 0.1668, 0.0137], ["C", 0.8346, 0.4993, 0.0148], ["C", 0.0003, 0.8313, 0.0127], ["C", 0.0002, 0.3329, 0.0135], ["Si", 0.167, 0.667, 0.0558], ["Si", 0.3317, 0.9981, 0.0563], ["Si", 0.1676, 0.1656, 0.057], ["Si", 0.334, 0.5008, 0.057], ["Si", 0.5004, 0.8332, 0.057], ["Si", 0.5, 0.3328, 0.0567], ["Si", 0.6667, 0.6665, 0.057], ["Si", 0.8343, 0.0011, 0.0566], ["Si", 0.6674, 0.1668, 0.0566], ["Si", 0.8337, 0.4999, 0.057], ["Si", 0.0005, 0.8329, 0.056], ["Si", 0.9992, 0.3331, 0.0565], ["C", 0.1667, 0.5, 0.0709], ["C", 0.3333, 0.8333, 0.0709], ["C", 0.1667, 1.0, 0.0709], ["C", 0.3333, 0.3333, 0.0709], ["C", 0.5, 0.6667, 0.0709], ["C", 0.5, 0.1667, 0.0709], ["C", 0.6667, 0.5, 0.0709], ["C", 0.8333, 0.8333, 0.0709], ["C", 0.6667, 1.0, 0.0709], ["C", 0.8333, 0.3333, 0.0709], ["C", 0.0, 0.6667, 0.0709], ["C", 0.0, 0.1667, 0.0709], ["Si", 0.1667, 0.5, 0.1137], ["Si", 0.3333, 0.8333, 0.1137], ["Si", 0.1667, 1.0, 0.1137], ["Si", 0.3333, 0.3333, 0.1137], ["Si", 0.5, 0.6667, 0.1137], ["Si", 0.5, 0.1667, 0.1137], ["Si", 0.6667, 0.5, 0.1137], ["Si", 0.8333, 0.8333, 0.1137], ["Si", 0.6667, 1.0, 0.1137], ["Si", 0.8333, 0.3333, 0.1137], ["Si", 0.0, 0.6667, 0.1137], ["Si", 0.0, 0.1667, 0.1137], ["C", 0.1667, 0.6667, 0.1279], ["C", 0.3333, 0.0, 0.1279], ["C", 0.1667, 0.1667, 0.1279], ["C", 0.3333, 0.5, 0.1279], ["C", 0.5, 0.8333, 0.1279], ["C", 0.5, 0.3333, 0.1279], ["C", 0.6667, 0.6667, 0.1279], ["C", 0.8333, 0.0, 0.1279], ["C", 0.6667, 0.1667, 0.1279], ["C", 0.8333, 0.5, 0.1279], ["C", 0.0, 0.8333, 0.1279], ["C", 0.0, 0.3333, 0.1279], ["Si", 0.1667, 0.6667, 0.1705], ["Si", 0.3333, 0.0, 0.1705], ["Si", 0.1667, 0.1667, 0.1705], ["Si", 0.3333, 0.5, 0.1705], ["Si", 0.5, 0.8333, 0.1705], ["Si", 0.5, 0.3333, 0.1705], ["Si", 0.6667, 0.6667, 0.1705], ["Si", 0.8333, 0.0, 0.1705], ["Si", 0.6667, 0.1667, 0.1705], ["Si", 0.8333, 0.5, 0.1705], ["Si", 0.0, 0.8333, 0.1705], ["Si", 0.0, 0.3333, 0.1705], ["C", 1.0, 0.5, 0.1846], ["C", 0.1667, 0.8333, 0.1846], ["C", 0.0, 0.0, 0.1846], ["C", 0.1667, 0.3333, 0.1846], ["C", 0.3333, 0.6667, 0.1846], ["C", 0.3333, 0.1667, 0.1846], ["C", 0.5, 0.5, 0.1846], ["C", 0.6667, 0.8333, 0.1846], ["C", 0.5, 1.0, 0.1846], ["C", 0.6667, 0.3333, 0.1846], ["C", 0.8333, 0.6667, 0.1846], ["C", 0.8333, 0.1667, 0.1846], ["Si", 1.0, 0.5, 0.2274], ["Si", 0.1667, 0.8333, 0.2274], ["Si", 0.0, 0.0, 0.2274], ["Si", 0.1667, 0.3333, 0.2274], ["Si", 0.3333, 0.6667, 0.2274], ["Si", 0.3333, 0.1667, 0.2274], ["Si", 0.5, 0.5, 0.2274], ["Si", 0.6667, 0.8333, 0.2274], ["Si", 0.5, 1.0, 0.2274], ["Si", 0.6667, 0.3333, 0.2274], ["Si", 0.8333, 0.6667, 0.2274], ["Si", 0.8333, 0.1667, 0.2274], ["C", 0.1667, 0.6667, 0.2416], ["C", 0.3333, 0.0, 0.2416], ["C", 0.1667, 0.1667, 0.2416], ["C", 0.3333, 0.5, 0.2416], ["C", 0.5, 0.8333, 0.2416], ["C", 0.5, 0.3333, 0.2416], ["C", 0.6667, 0.6667, 0.2416], ["C", 0.8333, 0.0, 0.2416], ["C", 0.6667, 0.1667, 0.2416], ["C", 0.8333, 0.5, 0.2416], ["C", 0.0, 0.8333, 0.2416], ["C", 0.0, 0.3333, 0.2416], ["H", 0.1667, 0.6667, 0.2658], ["H", 0.3333, 0.0, 0.2658], ["H", 0.1667, 0.1667, 0.2658], ["H", 0.3333, 0.5, 0.2658], ["H", 0.5, 0.8333, 0.2658], ["H", 0.5, 0.3333, 0.2658], ["H", 0.6667, 0.6667, 0.2658], ["H", 0.8333, 0.0, 0.2658], ["H", 0.6667, 0.1667, 0.2658], ["H", 0.8333, 0.5, 0.2658], ["H", 0.0, 0.8333, 0.2658], ["H", 0.0, 0.3333, 0.2658], ["Y", 0.5469, 0.8602, 0.9304], ["O", 0.8158, 0.3078, 0.7153], ["O", 0.0384, 0.2813, 0.9127], ["Y", 0.8832, 0.6547, 0.8601], ["O", 0.1445, 0.4794, 0.7878], ["Y", 0.0718, 0.4038, 0.8658], ["Ti", 0.5166, 0.5125, 0.9233], ["O", 0.748, 0.8606, 0.7793], ["O", 0.6829, 0.3454, 0.9631], ["O", 0.1247, 0.4737, 0.7257], ["O", 0.839, 0.3708, 0.9068], ["O", 0.6351, 0.4319, 0.7367], ["O", 0.5024, 0.5038, 0.6561], ["Y", 0.7352, 0.0268, 0.6929], ["O", 0.149, 0.6016, 0.9009], ["O", 0.4676, 0.1141, 0.8435], ["Y", 0.2368, 0.0468, 0.8629], ["O", 0.8885, 0.6678, 0.8088], ["Ti", 0.1392, 0.7589, 0.9119], ["O", 0.1523, 0.8353, 0.6559], ["Ti", 0.8132, 0.4849, 0.9365], ["O", 0.5039, 0.7658, 0.7326], ["O", 0.9875, 0.1621, 0.7162], ["O", 0.812, 0.6426, 0.655], ["O", 0.9867, 0.4976, 0.9616], ["Ti", 0.4437, 0.3568, 0.743], ["O", 0.9268, 0.6719, 0.9121], ["O", 0.6838, 0.4512, 0.845], ["O", 0.385, 0.1811, 0.7248], ["O", 0.0114, 0.0084, 0.9628], ["Y", 0.0167, 0.3665, 0.6849], ["Y", 0.7699, 0.468, 0.691], ["O", 0.5013, 0.4971, 0.9638], ["O", 0.8324, 0.172, 0.9605], ["O", 0.5441, 0.0409, 0.6997], ["O", 0.9874, 0.131, 0.7781], ["O", 0.6464, 0.4518, 0.911], ["O", 0.4299, 0.4355, 0.7829], ["Y", 0.1906, 0.1864, 0.932], ["Ti", 0.4155, 0.0663, 0.8043], ["O", 0.6068, 0.6987, 0.9126], ["Y", 0.6206, 0.2773, 0.878], ["O", 0.6589, 0.8362, 0.6574], ["Ti", 0.4368, 0.0737, 0.9321], ["Y", 0.1791, 0.4911, 0.939], ["O", 0.9981, 0.9023, 0.76], ["O", 0.3281, 0.4226, 0.9127], ["O", 0.7881, 0.9926, 0.9105], ["Y", 0.9663, 0.3065, 0.7563], ["O", 0.8585, 0.8617, 0.8525], ["Y", 0.665, 0.4656, 0.797], ["Ti", 0.0809, 0.8102, 0.7377], ["O", 0.4995, 0.9959, 0.9644], ["Y", 0.2678, 0.6622, 0.7504], ["O", 0.0107, 0.0291, 0.6552], ["Ti", 0.3208, 0.5101, 0.8035], ["Ti", 0.8946, 0.9921, 0.7462], ["Y", 0.2054, 0.1989, 0.6916], ["Y", 0.9822, 0.9544, 0.807], ["Ti", 0.5874, 0.8642, 0.7675], ["O", 0.1254, 0.8212, 0.874], ["O", 0.8388, 0.1758, 0.6558], ["O", 0.3842, 0.17, 0.9022], ["O", 0.6111, 0.1132, 0.9135], ["O", 0.4888, 0.9746, 0.7792], ["O", 0.8706, 0.1807, 0.8675], ["O", 0.8447, 0.4114, 0.7833], ["O", 0.0037, 0.5392, 0.8413], ["O", 0.9757, 0.5009, 0.6564], ["Y", 0.3265, 0.9767, 0.6874], ["O", 0.1094, 0.7118, 0.7724], ["O", 0.8184, 0.6467, 0.9634], ["O", 0.1706, 0.3351, 0.6567], ["O", 0.1285, 0.9704, 0.7084], ["O", 0.3445, 0.152, 0.962], ["O", 0.0475, 0.0099, 0.9008], ["O", 0.7315, 0.0518, 0.747], ["O", 0.2783, 0.4743, 0.8418], ["Y", 0.8545, 0.836, 0.9331], ["O", 0.2515, 0.8231, 0.724], ["O", 0.6565, 0.3229, 0.6557], ["O", 0.939, 0.6761, 0.7151], ["O", 0.5106, 0.235, 0.7832], ["O", 0.1526, 0.818, 0.9579], ["O", 0.1732, 0.3229, 0.9664], ["O", 0.326, 0.1545, 0.6566], ["O", 0.3388, 0.6728, 0.6573], ["O", 0.2232, 0.0012, 0.8117], ["Ti", 0.9929, 0.5723, 0.8005], ["O", 0.4292, 0.6998, 0.791], ["Y", 0.4805, 0.642, 0.6865], ["Y", 0.9375, 0.8354, 0.6808], ["Y", 0.5986, 0.1698, 0.7405], ["O", 0.6836, 0.842, 0.9644], ["O", 0.0844, 0.1242, 0.8465], ["O", 0.8, 0.8729, 0.7128], ["Ti", 0.9275, 0.0375, 0.8724], ["Ti", 0.8375, 0.1863, 0.9186], ["O", 0.3686, 0.4244, 0.7155], ["O", 0.3468, 0.8968, 0.914], ["O", 0.357, 0.6782, 0.962]]}, "definitions": "The barrier for holes is the channel's valence edge less the insulator's, and that for electrons is the insulator's conduction edge less the channel's. By our own rule, the glass's valence edge passes over one filled level for every 20 anions, which in oxides usually puts it 0.2 to 0.7 eV under the highest, and with nitrogen can put it further. Its conduction edge passes over up to as many empty levels that are spread over fewer than ten atoms.", "run_times": ["r²SCAN and HSE06 on the channel's crystal (8 atoms): 8 s on 16 vCPUs (Intel Xeon).", "melt, quench and vibrations of the glass with PET-MAD, 6 runs (100 atoms): 2,021 to 2,573 s each on 4 vCPUs (AMD EPYC).", "r²SCAN relaxation of the glass in the DFT code, 6 runs (100 atoms): 117 to 569 s each on 16 vCPUs (AMD EPYC, Intel Xeon).", "levels of the glass in the DFT code, once with HSE06 and twice with dielectric-dependent PBE0, 6 runs (100 atoms): 233 to 410 s each on 16 vCPUs (AMD EPYC, Intel Xeon).", "melt and quench of the insulator on the channel with PET-MAD, 10 runs (269 atoms): 490 to 1,411 s each on 16 vCPUs (AMD EPYC, Intel Xeon).", "r²SCAN relaxation of the stack in the DFT code, 10 runs (365 atoms): 255 to 1,136 s each on 16 vCPUs (Intel Xeon)."]}